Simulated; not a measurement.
{"formula": "YbTl3", "space_group": "Pm-3m", "property": "Bader charges", "method": {"name": "r²SCAN, with Bader's analysis of the density", "program": "our DFT code", "known_error": "In our tests on over 100 crystals, our DFT code's and VASP's mean charges of an element differed by 0.01 e in the median, and by about 0.3 e at most, in perchlorates, where our DFT code's match a calculation with all the electrons."}, "notes": ["A Bader charge is not an oxidation state: in a salt it's usually smaller, and in an alloy it also counts how the atoms share the space.", "Our own script averages the atoms' charges, and gives any maximum of the density on a bond between two like atoms of a non-metal or metalloid to those atoms.", "Electrons between the atoms, as in an electride, count as an atom's unless the density has a maximum there.", "The values leave out spin–orbit coupling.", "The remaining notes are on the crystal's structure and ground state.", "r²SCAN binds trivalent Yb too weakly, by about 0.6 eV for each Yb atom beyond its usual error, and divalent YbCl₂ by 0.4, in our tests against measurement. It also puts Yb's filled 4f levels too high, which narrows the gap of a compound of divalent Yb or closes it."], "caution": "The crystal's structure or ground state is in some doubt; see the notes after the results.", "structure": {"cell": {"a": 4.766}, "sites": [["Yb", "1a", 0, 0, 0], ["Tl", "3c", 0, 0.5, 0.5]], "relaxed_in": "r²SCAN", "starting_structure": "a calculated one from the Materials Project"}, "values": {"mean_charges_e": {"Yb": 1.34, "Tl": -0.45}, "mean_basin_volumes_Å3": {"Yb": 18.4, "Tl": 29.9}}, "ground_state": {"method": "r²SCAN", "program": "our DFT code", "energy_above_hull_meV_per_atom": 0, "magnetic_order": "none"}, "notes_on_the_results": {"notes": ["The remaining notes are on the crystal's structure and ground state.", "Learned potentials relaxed some other structures of this formula and put them higher, and DFT didn't calculate them, so one may still be lower.", "Spin–orbit coupling takes the ground state's density of states at the Fermi level from 0.65 to 0.79 per eV per atom."]}, "run_times": {"this_property": ["Our DFT code, r²SCAN single point with Bader charges (4 atoms, 2,048 k-points): 14 s on 4 vCPUs (AMD EPYC)."]}}